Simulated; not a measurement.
{"formula": "ScTaO4", "space_group": "P2/c", "property": "Seebeck coefficient against doping and temperature", "of": {"carriers": "electrons"}, "method": {"name": "Boltzmann equation at a constant relaxation time, on HSE06's bands with spin–orbit coupling, as our own script fitted them to its levels and r²SCAN's", "program": "The DFT code and BoltzTraP2 26.3.1", "known_error": "In our only tests with gaps over 1 eV in r²SCAN, on three oxides and TiCoSb, whose gaps reach 2.2 eV, it fell short of all 14 measured coefficients, typically by a third."}, "notes": ["BoltzTraP2 interpolated the bands from 372 k-points that symmetry leaves distinct, and misses further points near the edges by about 2 meV.", "Each mass is that of one parabolic band with as many electrons and the same conductivity or Seebeck coefficient.", "The values without an axis are for grains of all orientations side by side. In so low a symmetry the axes are the conductivity's principal ones, which are found anew at each doping and temperature.", "While one sign of carrier conducts, the coefficient depends on how the relaxation time changes with energy, and not on its length. The second set of values has scattering in proportion to the density of states, which in doped crystals missed measurements by more, nearly always falling short, and sometimes had the wrong sign.", "Doping only moves the Fermi level in the static crystal's bands, which is crude at 10²¹ per cm³. Phonon drag and polarons are left out, and whether the crystal can be so doped or so heated isn't calculated.", "The remaining notes are on the crystal's structure and ground state.", "In a wide-gap oxide of Ti, V, Nb, Ta, Mo or W, the gap in r²SCAN is typically 0 to 15% below the measured edge of absorption, by our tests."], "caution": "Some of these results are doubtful; see the notes after them.", "structure": {"cell": {"a": 4.807, "b": 5.69, "c": 5.11, "beta": 91.42}, "sites": [["Sc", "2e", 0, 0.1771, 0.25], ["Ta", "2f", 0.5, 0.6778, 0.25], ["O", "4g", 0.2358, 0.1159, 0.5944], ["O", "4g", 0.2824, 0.3932, 0.0646]], "relaxed_in": "r²SCAN", "starting_structure": "a calculated one from the Materials Project"}, "values": {"net_doping_per_cm3": [1e+18, 1e+19, 1e+20, 1e+21], "seebeck_coefficient_microvolt_per_K": {"300 K": [-732, -534, -339, -166], "600 K": [-820, -622, -424, -230], "900 K": [-853, -655, -457, -259]}, "seebeck_coefficient_with_scattering_by_density_of_states_microvolt_per_K": {"300 K": [-626, -429, -236, -82], "600 K": [-748, -550, -353, -170], "900 K": [-807, -609, -411, -219]}, "seebeck_coefficient_by_axis_microvolt_per_K": {"best conducting": {"300 K": [-752, -555, -364, -186], "600 K": [-835, -636, -438, -241], "900 K": [-862, -663, -465, -266]}, "second": {"300 K": [-718, -520, -325, -153], "600 K": [-808, -610, -412, -218], "900 K": [-851, -653, -455, -258]}, "third": {"300 K": [-724, -526, -328, -155], "600 K": [-813, -615, -417, -224], "900 K": [-843, -644, -446, -248]}}, "conductivity_over_relaxation_time_1e18_per_ohm_m_s": {"300 K": [0.012, 0.12, 1.1, 10], "600 K": [0.0084, 0.084, 0.83, 7.9], "900 K": [0.0065, 0.065, 0.64, 6.2]}, "conductivity_over_relaxation_time_by_axis_1e18_per_ohm_m_s": {"best conducting": {"300 K": [0.012, 0.12, 1.2, 12], "600 K": [0.01, 0.1, 1.0, 9.9], "900 K": [0.0083, 0.083, 0.83, 8.0]}, "second": {"300 K": [0.012, 0.12, 1.1, 9.7], "600 K": [0.0075, 0.075, 0.74, 6.9], "900 K": [0.0056, 0.056, 0.56, 5.3]}, "third": {"300 K": [0.011, 0.11, 1.1, 9.4], "600 K": [0.0075, 0.074, 0.74, 6.8], "900 K": [0.0055, 0.055, 0.55, 5.2]}}, "fermi_level_above_the_conduction_band_bottom_eV": {"300 K": [-0.15, -0.09, -0.02, 0.05], "600 K": [-0.37, -0.25, -0.13, 0.0], "900 K": [-0.61, -0.43, -0.25, -0.07]}, "conductivity_mass_in_electron_masses": {"300 K": [2.4, 2.5, 2.5, 2.7], "600 K": [3.4, 3.4, 3.4, 3.6], "900 K": [4.4, 4.4, 4.4, 4.6]}, "seebeck_mass_in_electron_masses": {"300 K": [6.3, 6.3, 6.5, 7.1], "600 K": [6.3, 6.3, 6.3, 6.2], "900 K": [5.4, 5.4, 5.4, 5.2]}, "highest_power_factor_over_relaxation_time_1e10_W_per_m_K2_s": {"300 K": 29, "600 K": 41, "900 K": 41}, "doping_at_that_power_factor_per_cm3": {"300 K": 1e+21, "600 K": 1e+21, "900 K": 1e+21}, "seebeck_coefficient_at_that_power_factor_microvolt_per_K": {"300 K": -166, "600 K": -230, "900 K": -259}, "gap_of_these_bands_eV": 5.82}, "ground_state": {"method": "r²SCAN", "program": "dft", "energy_above_hull_meV_per_atom": 0, "magnetic_order": "none"}, "notes_on_the_results": {"notes": ["The bands are r²SCAN's, corrected by a fit to HSE06's own levels at 45 k-points. Near the edges the fit misses a point that is left out of it by about 5 meV, on average.", "The bands have a gap of 5.82 eV, against a gap of 4.65 eV in r²SCAN with spin–orbit coupling.", "Within 0.3 eV of their bottom, the conduction bands have minima at Γ (one valley), at a point near k = (0.36, 0, 0.39) (2 valleys, 0.01 eV higher), at Γ (one valley, 0.02 eV higher), at a point near k = (0.06, 0.5, −0.35) (2 valleys, 0.05 eV higher) and further off at other points. Here k is in the reciprocal axes of the conventional cell. Valleys with a barrier of under 15 meV between them count as one.", "The highest power factor is sought among the dopings of 10¹⁷ to 10²¹ per cm³ that give the coefficient the carriers' own sign, and leave the Fermi level within 0.5 eV of the gap. At 300, 600 and 900 K it is still rising at one of those limits.", "The remaining notes are on the crystal's structure and ground state.", "Learned potentials relaxed some other structures of this formula and put them higher, and DFT didn't calculate them, so one may still be lower."]}, "run_times": {"this_property": ["r²SCAN+SOC single point with band energies, 7 runs (12 atoms, 72 k-points): from 12 s (bands at 14 k-points) to 59 s (bands at 98 k-points) on 16 vCPUs (AMD EPYC), summing to 3.8 min.", "Gaussian-process model of a hybrid's correction to the bands, 3 runs: 3 s each on 4 vCPUs (Intel Xeon), summing to 9 s.", "HSE06+SOC single point with band energies, 2 runs (12 atoms, 36 k-points, light settings): 3.7 min (bands at 13 k-points) and 8.6 min (bands at 18 k-points) on 16 vCPUs (AMD EPYC).", "BoltzTraP2, band interpolation and Boltzmann transport (12 atoms, 15 bands, 372 irreducible k-points): 9 s on 4 vCPUs (Intel Xeon).", "BoltzTraP2, band interpolation and search for valleys (12 atoms, 15 bands, 372 irreducible k-points): 5 s on 4 vCPUs (Intel Xeon).", "Together these used 4.3 vCPU-hours."]}}